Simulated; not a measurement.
{"formula": "VRhIr2", "space_group": "Amm2", "property": "Bader charges", "method": {"name": "r²SCAN, with Bader's analysis of the density", "program": "our DFT code", "known_error": "In our tests on over 100 crystals, our DFT code's and VASP's mean charges of an element differed by 0.01 e in the median, and by about 0.3 e at most, in perchlorates, where our DFT code's match a calculation with all the electrons."}, "notes": ["A Bader charge is not an oxidation state: in a salt it's usually smaller, and in an alloy it also counts how the atoms share the space.", "Our own script averages the atoms' charges, and gives any maximum of the density on a bond between two like atoms of a non-metal or metalloid to those atoms.", "Electrons between the atoms, as in an electride, count as an atom's unless the density has a maximum there.", "The values leave out spin–orbit coupling."], "structure": {"cell": {"a": 4.313, "b": 5.4, "c": 9.38}, "sites": [["V", "2a", 0, 0, 0], ["V", "2b", 0.5, 0, 0.3353], ["Rh", "4d", 0, 0.2486, 0.2518], ["Ir", "2a", 0, 0, 0.5001], ["Ir", "2b", 0.5, 0, 0.8344], ["Ir", "4e", 0.5, 0.2489, 0.0846]], "relaxed_in": "r²SCAN", "starting_structure": "a calculated one from the Open Quantum Materials Database"}, "values": {"mean_charges_e": {"V": 1.36, "Rh": -0.28, "Ir": -0.54}, "mean_basin_volumes_Å3": {"V": 8.6, "Rh": 14.1, "Ir": 15.9}}, "ground_state": {"method": "r²SCAN", "program": "our DFT code", "energy_above_hull_meV_per_atom": 0, "magnetic_order": "none"}, "run_times": {"this_property": ["Our DFT code, r²SCAN single point with Bader charges (8 atoms, 864 k-points): 34 s on 4 vCPUs (AMD EPYC)."]}}